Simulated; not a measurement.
{"formula": "LaPd2In", "space_group": "P6_3/mmc", "property": "optical response and colour of a metal", "method": {"name": "r²SCAN", "program": "dft", "known_error": "In our tests on 21 metals, its reflectance near 633 nm missed the measured one by 4 percentage points in the median, but by 19 to 28 in copper, TiN and AuAl₂, and in an earlier test by 38 in VN."}, "notes": ["The spectrum is that of independent particles, without local fields or spin–orbit coupling. The free electrons' damping isn't calculated, but taken as 0.1 eV. The transitions between bands are smeared by 0.1 eV, and their lifetimes, which would smooth peaks and dips, are left out.", "A reflectance is a flat surface's at normal incidence, and the colour is that of its mirror reflection in daylight. They and ε are means over polarisations. The film is free-standing and has that mean ε, and the sunlight is AM1.5G. The sphere is far smaller than the wavelength, and a value for a range is a mean over photon energy. The dip is the lowest clear local minimum from 390 to 750 nm, and its place is only rough.", "r²SCAN misplaces the f levels of La, so the transitions from or to them are unreliable.", "The lowest plasmon is taken as the first energy at which ε₁ rises through zero with an ε₂ under 2, or under 5 if that zero is sharp. The strongest peak of energy loss can lie far higher. Over 8 eV ε₁ often grazes zero, so the plasmon can be many eV wide, and another zero could have counted. Its energy hasn't been tested against measurement."], "values": {"unscreened_plasma_energy_of_free_electrons_eV": 4.76, "least_unscreened_plasma_energy_over_polarisations_eV": 3.49, "polarisation_of_plasmon_and_onset": "across c", "lowest_plasmon_eV": 11.32, "interband_onset_eV": null, "reflectance_percent": {"450 nm": 37, "550 nm": 32, "633 nm": 55, "650 nm": 59}, "permittivity_at_633_nm": {"ε1": -4.9, "ε2": 6.6}, "dip_in_reflectance": {"wavelength_nm": 550, "reflectance_percent": 32}, "interband_ε2": {"0.5 eV": 72, "0.75 eV": 34, "1 eV": 20, "1.25 eV": 14, "1.5 eV": 13, "2 eV": 5.9, "3 eV": 9.7, "5 eV": 7.5}, "plasmonic_quality_−ε1/ε2_at_633_nm": 0.74, "colour_CIELAB": {"L*": 67, "a*": 13, "b*": -1, "C*": 13}, "sunlight_absorbed_by_an_opaque_piece_percent": 40, "daylight_through_a_10_nm_film_percent": 51, "width_of_hyperbolic_range_eV": 0.0, "absorption_of_a_small_sphere_in_water_um2_per_um3": {"400 to 700 nm": 25, "700 to 1350 nm": 5.8}, "mean_interband_ε2_from_800_to_2500_nm": 25}, "structure": {"cell": {"a": 4.661, "c": 9.4}, "sites": [["La", "2c", "1/3", "2/3", 0.25], ["Pd", "4f", "1/3", "2/3", 0.5761], ["In", "2a", 0, 0, 0]], "relaxed_in": "r²SCAN", "starting_structure": "a measured one from the Crystallography Open Database"}, "ground_state": {"method": "r²SCAN", "program": "dft", "energy_above_hull_meV_per_atom": 0, "magnetic_order": "none"}, "notes_on_the_results": {"notes": ["The free electrons' plasma energy is 4.76 eV (5.3 across c and 3.5 along c). The plasmon is given for light polarised across c, where the crystal conducts best. That polarisation's ε₁ first rises through zero at 2.11 eV, but with an ε₂ of 5.0 that is too damped to count as a plasmon. With such a loss a zero counts only if its width is under a fifth of its energy, and this one's is 0.48 eV. The lowest zero that is sharp, or has little loss, is the plasmon at 11.32 eV.", "Up to 8 eV, the mean ε₂ of the transitions between bands has a local peak of 12 at 3.3 eV. For light polarised across c, the ε₂ of the transitions between bands is already over 1 at 0.3 eV, the lowest energy that is looked at, so no onset is given. A clear window, in which it stays under 1 just above the plasmon, is looked for only where the plasmon lies under 5 eV.", "At 633 nm, by axis, ε is −3.3 + 4.8i across c and −8.0 + 10i along c. Depending on the polarisation, it reflects 50% across c and 63% along c, a contrast of 13 points.", "Between 0.5 and 5 eV, a small sphere of it in water absorbs with its most prominent peak at 2.00 eV, where its cross-section for each volume is 36 μm² per μm³ and ε is −2.4 + 4.7i for the polarisation that absorbs most. By 5 eV that cross-section has risen further, to 62. The sphere's plasmon needs ε₁ near −3.5 and a small ε₂.", "From 5.87 eV to 6.86 eV, ε₁ is negative for one polarisation and positive for another, and that is the widest of several such stretches. But to count as hyperbolic it has to be larger in size than ε₂ in both, and no such range is 0.05 eV wide. Within that stretch it comes nearest at 6.56 eV, where ε is −1.9 + 3.4i across c and 1.2 + 5.6i along c."]}, "run_times": {"this_property": ["r²SCAN single point with independent-particle optics (8 atoms, 500 k-points, 95 empty bands): 15 min on 4 vCPUs (AMD EPYC)."]}}